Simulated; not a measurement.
{"material": "Al0.67Sc0.33N with Gd on 8.33% of the cation sites, stress-free", "wanted": "its permittivity, stiffness and piezoelectric constants", "series": ["Wurtzites with 4 Gd on cation sites, in a cell of 48 formula units, stress-free: the host changes", "Al0.67Sc0.33N with 4 X on cation sites, in a cell of 48 formula units, stress-free: the element X changes", "Al0.67Sc0.33N with n Gd on cation sites, in a cell of 48 formula units, stress-free: the number n changes"], "method": "Plane-wave PAW DFT in our DFT code, at 0 K, in a neutral periodic cell of 48 formula units, Al28Sc16Gd4N48, with a smooth cutoff centred at 570 eV (510 in HSE06). Structures were searched with the learned potential PET-MAD, and relaxed on the forces of r²SCAN+rVV10. The cations are in one fixed quasi-random arrangement. The cell's a and c are relaxed, and it keeps its hexagonal shape. The 4f shell of Gd is held in the core. Values in r²SCAN, PBEsol, LDA and HSE06 are each relaxed again in that functional, on its own lattice. Gaps are between the last filled and the first empty level on four k-points that include Γ, after a search for lower electronic states. Optical permittivities and Born charges are by perturbation theory, on k-points that our DFT code refines. The ions' harmonic response, the stiffness and the Berry phases are by finite differences on the k-point (¼, ¼, ¼), and in HSE06 on those four points.", "definitions": "Permittivities are relative and at fixed strain, stiffnesses are at fixed field, and piezoelectric constants are the proper ones. All are those of one domain, with no part from moving walls, hopping defects or a change of phase. Axis 3 is c, from a cation to the anion that it bonds along c, and the tensors are averaged about it. d33f = e33/C33 and e31f = e31 − e33·C13/C33 are a clamped film's, kt² = e33²/(e33² + ε₀·ε33·C33), and the sound speed is the longitudinal one at open circuit. The effective polar frequency is that at which one vibration with all the Born charges' strength would give the ions' part of the permittivity. The shifts are means along axis 3, for a field or a strain along it, and linearity is tested only there. Coordinations are Hoppe's effective ones.", "known_errors": ["Mean errors of r²SCAN+rVV10 against measurements at room temperature, with marks that were set beforehand: undoped wurtzites' stiffness, 5% on 15 values (mark 10%); undoped wurtzites' piezoelectric constants, 17% on 6 values (mark 20%); undoped wurtzites' static permittivity, 8% on 5 values (mark 15%); AlScN's stiffness, 5% on 14 values (mark 10%) and 8% on 6 changes with doping (mark 50%); AlScN's piezoelectric constants e, 10% on 11 values (mark 20%) and 22% on 2 changes with doping (mark 50%); AlScN's piezoelectric constants d, 13% on 7 values (mark 30%); d33 in wurtzite alloys other than AlScN, 57% on 4 values (mark 30%), which misses; their gain in d33, 37% on 6 changes with doping (mark 50%); AlN alloys' coupling, 36% on 7 values (mark 30%) and 65% on 2 changes with doping (mark 50%), which misses; AlN alloys' sound speed, 6% on 5 values (mark 7%) and 20% on 3 changes with doping (mark 50%); AlN alloys' static permittivity, 19% on 8 values (mark 20%); wurtzites' optical permittivity, 12% on 11 values (mark 10%) and 37% on 5 changes with doping (mark 50%), which misses.", "For AlN and its alloys alone, the sizes were off by these amounts: static permittivity −35 to +15% (9 values); constants e −13 to +24% (14 values); constants d −22 to +28% (9 values); coupling −4 to +94% (7 values); stiffness −16 to +14% (19 values); optical permittivity −6 to −3% (3 values).", "Most alloys' measured values are films' or resonators', and laboratories differ by up to about half, so that error may not all be the method's. Strained films, GaN's piezoelectric constants and hosts other than AlN, GaN and ZnO weren't checked against measurements.", "Against denser k-meshes, in three alloys, the semilocal permittivities, stiffnesses and e33 moved by 0.2% at most, and the shears' e by under 2%.", "In 8 polar cells VASP, along our DFT code's patterns of shifts, differed on average by 12.6% in the ions' part of ε33, 1.2% in e33 and 0.3% in C33.", "In 12 nitride alloys, the standard deviation between two or three quasi-random arrangements was 0 to 8% in e33, 1 to 12% in d33f and 0 to 5% in ε33."], "phases": {"wurtzite": {"static_permittivity_33": {"r²SCAN+rVV10": 13.92, "r²SCAN": 13.93, "PBEsol": 14.98, "LDA": 14.77, "HSE06": 13.73}, "static_permittivity_11": {"r²SCAN+rVV10": 10.23, "r²SCAN": 10.27, "PBEsol": 10.8, "LDA": 10.62, "HSE06": 9.98}, "optical_permittivity_33": {"r²SCAN+rVV10": 5.46, "r²SCAN": 5.43, "PBEsol": 6.0, "LDA": 5.96, "HSE06": 5.16}, "optical_permittivity_11": {"r²SCAN+rVV10": 5.28, "r²SCAN": 5.26, "PBEsol": 5.76, "LDA": 5.73, "HSE06": 4.99}, "e33_C_per_m2": {"r²SCAN+rVV10": 2.5, "r²SCAN": 2.41, "PBEsol": 2.67, "LDA": 2.8, "HSE06": 2.5}, "e31_C_per_m2": {"r²SCAN+rVV10": -0.7, "r²SCAN": -0.67, "PBEsol": -0.73, "LDA": -0.77, "HSE06": -0.69}, "e15_C_per_m2": {"r²SCAN+rVV10": -0.3, "r²SCAN": -0.28, "PBEsol": -0.29, "LDA": -0.31, "HSE06": -0.28}, "d33_pm_per_V": {"r²SCAN+rVV10": 24.4, "r²SCAN": 22.6, "PBEsol": 32.3, "LDA": 34.7, "HSE06": 24.4}, "d31_pm_per_V": {"r²SCAN+rVV10": -9.3, "r²SCAN": -8.5, "PBEsol": -12.1, "LDA": -13.0, "HSE06": -9.2}, "d15_pm_per_V": {"r²SCAN+rVV10": -3.2, "r²SCAN": -3.1, "PBEsol": -3.3, "LDA": -3.4, "HSE06": -3.0}, "d33f_pm_per_V": {"r²SCAN+rVV10": 12.39, "r²SCAN": 11.85, "PBEsol": 14.9, "LDA": 15.18, "HSE06": 12.51}, "e31f_C_per_m2": {"r²SCAN+rVV10": -2.32, "r²SCAN": -2.18, "PBEsol": -2.65, "LDA": -2.86, "HSE06": -2.31}, "thickness_coupling_kt2_percent": {"r²SCAN+rVV10": 20.1, "r²SCAN": 18.8, "PBEsol": 23.1, "LDA": 24.5, "HSE06": 20.5}, "C33_GPa": {"r²SCAN+rVV10": 201, "r²SCAN": 203, "PBEsol": 179, "LDA": 184, "HSE06": 200}, "C11_GPa": {"r²SCAN+rVV10": 273, "r²SCAN": 272, "PBEsol": 260, "LDA": 272, "HSE06": 276}, "C12_GPa": {"r²SCAN+rVV10": 146, "r²SCAN": 142, "PBEsol": 144, "LDA": 154, "HSE06": 144}, "C13_GPa": {"r²SCAN+rVV10": 131, "r²SCAN": 127, "PBEsol": 129, "LDA": 138, "HSE06": 129}, "C44_GPa": {"r²SCAN+rVV10": 92, "r²SCAN": 92, "PBEsol": 88, "LDA": 92, "HSE06": 95}, "sound_speed_along_c_km_per_s": {"r²SCAN+rVV10": 7.96, "r²SCAN": 7.95, "PBEsol": 7.65, "LDA": 7.74, "HSE06": 7.96}, "gap_eV": {"r²SCAN+rVV10": 3.39, "r²SCAN": 3.42, "PBEsol": 2.97, "LDA": 2.96, "HSE06": 4.25}, "lattice_constants_A": {"r²SCAN+rVV10": [3.326, 5.044], "r²SCAN": [3.329, 5.064], "PBEsol": [3.332, 5.016], "LDA": [3.308, 4.96], "HSE06": [3.329, 5.046]}, "what_explains_them_in_r²SCAN+rVV10": {"c_over_a": 1.516, "mean_u": 0.3985, "least_and_most_buckling_of_a_column_A": [0.24, 0.66], "volume_per_cation_site_A3": 24.17, "density_g_per_cm3": 3.974, "by_element": {"Al": {"coordination": 4.0, "bond_A": 1.916, "bader_charge_e": 2.49, "born_charge_11_33_e": [2.67, 2.75], "shift_against_N_pm_per_MV_per_cm": 0.28, "shift_against_N_pm_per_percent_of_strain": 1.05}, "Sc": {"coordination": 4.0, "bond_A": 2.088, "bader_charge_e": 1.88, "born_charge_11_33_e": [3.02, 3.29], "shift_against_N_pm_per_MV_per_cm": 0.49, "shift_against_N_pm_per_percent_of_strain": 2.19}, "Gd": {"coordination": 4.1, "bond_A": 2.243, "bader_charge_e": 1.85, "born_charge_11_33_e": [3.19, 3.36], "shift_against_N_pm_per_MV_per_cm": 0.44, "shift_against_N_pm_per_percent_of_strain": 1.94}, "N": {"coordination": 3.7, "bond_A": 1.971, "bader_charge_e": -2.23, "born_charge_11_33_e": [-2.83, -2.98]}}, "largest_shear_stress_that_the_held_shape_leaves_GPa": 0.8, "effective_polar_frequency_11_33_per_cm": [576, 463], "ions'_part_of_the_permittivity_33": {"linear": 8.46, "between fields of ±1 MV/cm": 8.44}, "with_the_ions_clamped": {"e33_C_per_m2": -0.52, "C33_GPa": 348}, "ions'_part_of_e33_C_per_m2": {"linear": 3.01, "between strains of ±0.5%": 3.02}}}}, "changes": {"from": "AlN with Sc on 33.3% of the cation sites, stress-free", "the wurtzite phase's static permittivity along c": {"r²SCAN+rVV10": 0.99, "r²SCAN": 1.04, "PBEsol": 1.07, "LDA": 1.01, "HSE06": 0.95, "methods_agree_on_the_sign": "yes"}, "the wurtzite phase's e33, in C/m²": {"r²SCAN+rVV10": -0.02, "r²SCAN": 0.0, "PBEsol": -0.02, "LDA": -0.05, "HSE06": -0.03, "methods_agree_on_the_sign": "too close to tell"}, "the wurtzite phase's d33 with its plane clamped, in pm/V": {"r²SCAN+rVV10": 0.33, "r²SCAN": 0.53, "PBEsol": 0.38, "LDA": -0.11, "HSE06": 0.34, "methods_agree_on_the_sign": "no"}, "the wurtzite phase's thickness coupling kt², in %": {"r²SCAN+rVV10": -0.9, "r²SCAN": -0.5, "PBEsol": -0.9, "LDA": -1.9, "HSE06": -0.9, "methods_agree_on_the_sign": "yes"}, "the wurtzite phase's C33, in GPa": {"r²SCAN+rVV10": -8, "r²SCAN": -10, "PBEsol": -6, "LDA": -3, "HSE06": -8, "methods_agree_on_the_sign": "yes"}}, "r²SCAN+rVV10_structure_of_the_wurtzite_phase": {"cell_A": [[9.979, 0.0, 0.0], [0.0, 11.523, 0.0], [0.0, 0.0, 10.088]], "fractional_positions": {"Al": "0.9984 0.0082 0.0023; 0.1638 0.2380 0.0113; 0.9967 0.1550 0.2527; 0.9939 0.0016 0.5017; 0.1545 0.2447 0.4985; 0.9967 0.1504 0.7516; 0.1604 0.9277 0.2538; 0.9970 0.5007 0.5103; 0.9953 0.6742 0.7542; 0.1610 0.9224 0.7524; 0.3359 0.1685 0.2639; 0.5080 0.4076 0.2683; 0.5111 0.2448 0.5009; 0.3366 0.4939 0.0228; 0.4990 0.7602 0.0006; 0.5089 0.9241 0.2574; 0.5107 0.7573 0.5040; 0.4998 0.9156 0.7456; 0.8366 0.2370 0.0060; 0.6662 0.1611 0.2563; 0.6715 0.9977 0.5045; 0.8337 0.2330 0.5017; 0.6723 0.1541 0.7473; 0.8284 0.9276 0.2561; 0.6715 0.5072 0.5065; 0.8320 0.7552 0.5150; 0.6675 0.6839 0.7460; 0.8368 0.9241 0.7464", "Sc": "0.1649 0.4011 0.2410; 0.9990 0.4929 0.0019; 0.1678 0.7582 0.9802; 0.1647 0.7565 0.5132; 0.3265 0.0013 0.0096; 0.4955 0.2494 0.9958; 0.3346 0.9970 0.4792; 0.3318 0.1554 0.7325; 0.5009 0.4158 0.7253; 0.3406 0.6799 0.2346; 0.3350 0.5027 0.4741; 0.3476 0.6707 0.7523; 0.6650 0.0009 0.9925; 0.8273 0.4025 0.2587; 0.8301 0.7678 0.9845; 0.6628 0.6767 0.2555", "Gd": "0.1766 0.4092 0.7563; 0.9966 0.6785 0.2483; 0.8319 0.4016 0.7350; 0.6567 0.5063 0.9915", "N": "0.9953 0.9990 0.1935; 0.1653 0.2222 0.1996; 0.9954 0.1609 0.4396; 0.1488 0.4086 0.4568; 0.0006 0.9943 0.6893; 0.1476 0.2272 0.6830; 0.0014 0.1671 0.9447; 0.1792 0.4044 0.9922; 0.9928 0.4904 0.2035; 0.1772 0.7776 0.1866; 0.9878 0.6645 0.4719; 0.1467 0.9235 0.4393; 0.0042 0.5192 0.7011; 0.1600 0.7579 0.7251; 0.9946 0.6659 0.9471; 0.1522 0.9340 0.9385; 0.3377 0.0050 0.2280; 0.5018 0.2474 0.2107; 0.3341 0.1823 0.4543; 0.5202 0.4087 0.4598; 0.3310 0.9802 0.6894; 0.5181 0.2359 0.6890; 0.3199 0.1682 0.9413; 0.4709 0.4152 0.9319; 0.3496 0.4911 0.2186; 0.5047 0.7743 0.1862; 0.3468 0.6857 0.4471; 0.5211 0.9131 0.4435; 0.3406 0.5107 0.6743; 0.5141 0.7623 0.6886; 0.3475 0.6557 0.9705; 0.4885 0.9120 0.9336; 0.6651 0.0053 0.2021; 0.8323 0.2271 0.1960; 0.6688 0.1598 0.4450; 0.8324 0.4099 0.4761; 0.6653 0.9943 0.6971; 0.8357 0.2103 0.6845; 0.6756 0.1715 0.9356; 0.8370 0.3938 0.9613; 0.6563 0.4969 0.2165; 0.8172 0.7766 0.1897; 0.6729 0.6712 0.4618; 0.8335 0.9180 0.4495; 0.6616 0.5248 0.6995; 0.8350 0.7605 0.7061; 0.6532 0.6930 0.9333; 0.8459 0.9383 0.9317"}}, "run_times": ["one phase's search with PET-MAD, and its r²SCAN+rVV10 relaxations in our DFT code, 2 runs (96 atoms): 137 to 224 s each on 8 vCPUs (AMD EPYC).", "r²SCAN+rVV10 relaxations and responses to fields and strains, for 1 phase, in our DFT code (96 atoms): 851 s on 16 vCPUs (AMD EPYC).", "the phases relaxed again in r²SCAN, in our DFT code, with steps from PET-MAD (96 atoms): 39 s on 8 vCPUs (AMD EPYC).", "r²SCAN relaxations and responses to fields and strains, for 1 phase, in our DFT code (96 atoms): 689 s on 16 vCPUs (AMD EPYC).", "the phases relaxed again in PBEsol, in our DFT code, with steps from PET-MAD (96 atoms): 43 s on 8 vCPUs (AMD EPYC).", "PBEsol relaxations and responses to fields and strains, for 1 phase, in our DFT code (96 atoms): 449 s on 16 vCPUs (AMD EPYC).", "the phases relaxed again in LDA, in our DFT code, with steps from PET-MAD (96 atoms): 51 s on 8 vCPUs (AMD EPYC).", "LDA relaxations and responses to fields and strains, for 1 phase, in our DFT code (96 atoms): 352 s on 16 vCPUs (AMD EPYC).", "HSE06 relaxations and responses to fields and strains, for 1 phase, in our DFT code (96 atoms): 153 s on one H200."]}